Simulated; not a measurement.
{"fragment": "SiHI2", "formula": "SiHI2", "covered_by": "Si*, 14 in the cell, or 14.4 a nm²", "face": "CsCl-type RuSi(110)", "about": "Part of a network of reactions for the thermal atomic layer deposition of RuSi on itself. The slab was cut from the crystal at rev-vdW-DF2's lattice (a = 2.931 Å), and is 6.3 Å thick, with its lowest 50% of atoms held and Ru and Si outermost. In rev-vdW-DF2 it had the lowest surface energy of 8 endings of 5 low-index faces that aren't polar, each in its smallest cell, at chemical potentials midway between those of the film's equilibria with its two neighbouring solids. In rev-vdW-DF2's tests of this slab with Cl, CO and an adatom, a finer k-mesh than the energies' moved an energy of adsorption by up to 0.03 eV (1.5%), a wider cell (where the site was the same) by 0.02 eV (1.1%), and more held layers by 0.04 eV (2.2%), where the percentages are of those energies' mean size. The film is taken to be this form of the crystal, though it may grow in another, or be amorphous.", "method": "Plane-wave PAW DFT in our DFT code. rev-vdW-DF2 made the structures and vibrations, from starts that learned potentials proposed, and r²SCAN+rVV10, optB88-vdW and RPBE are single points on those structures. optB88-vdW is close kin to rev-vdW-DF2, so their agreement shows little. RPBE has no dispersion, so it binds large fragments too weakly, to the slab and to each other. A star marks what is adsorbed. Energies are electronic, with no zero-point energy unless they say so. PET-MAD ran with D3 dispersion. The slab is Ru32Si32, with its lowest 32 atoms held, in a cell of 0.97 nm² by 25 Å, with a dipole correction. Its k-mesh is 2×2 shifted for structures and 3×3 for energies, which are extrapolated from a Gaussian smearing of 0.2 eV. Each energy had a search for lower electronic states. rev-vdW-DF2's also tested for a magnet, and the other methods have spin only where it found one. In a bond or a structure the slab's atoms are marked (s) and the layer's (l), and z is from the slab's highest atom under the layer alone. Atoms count as bonded within 1.22 times the sum of their covalent radii plus 0.1 Å, and hollows of different stacking aren't told apart. Wavenumbers are with the slab held still, so by the reduced mass the stretch of a bond to one of its atoms is too low, by up to about half where that atom is much the lighter. The layer is held still too, so the stretch of a heavy atom's bond to one of its light atoms can be several times too low. The layer serves as the surface. Its atoms stay near their places in the lowest arrangement found in which all touch the slab, and none of the slab's moves by over about 1.8 Å. Each energy is taken against that layer alone. Whatever the equation names is added to the whole layer. Whether such a layer would form, or last at a process's temperature, isn't tested here.", "the_layer_alone_in_rev-vdW-DF2": {"copies_by_their_bonds": {"Si to 1 Ru and 1 Si": 10, "Si to 2 Ru and 1 Si": 4}, "contacts_of_bonding_length_between_copies": {"Si–Si": 22}}, "known_errors": ["Against 9 binding energies of H, O and small molecules on Ru, Rh and Ir, derived from measurements, the mean absolute error was 0.33 eV (29% of the mean size) in rev-vdW-DF2, 0.49 (43%) in r²SCAN+rVV10, 0.33 (29%) in optB88-vdW and 0.29 (25%) in RPBE. In rev-vdW-DF2, all of them were too strong. RPBE's error is mostly that of NH₃ and two alkanes, which it binds too weakly or not at all. In rev-vdW-DF2, 7 differences between them of over 0.2 eV (0.61 on average) were 25% off, and 100% had the right sign. So rev-vdW-DF2 missed our pass mark (0.2 eV and 25%, with differences under 50% off and 85% right in sign). Trends between faces are barely tested. No measured case had a halogen, a precursor or a large ligand, or was on Mo or a compound.", "That check is of clean faces. Among spectators only two values were checked, water's binding among O on Ru and CO's barrier to burning among O on Rh (with 0.44 of a layer, against the measured 0.5), and the mean absolute error was 0.18 eV (20% of the mean size) in rev-vdW-DF2, 0.33 (37%) in r²SCAN+rVV10, 0.18 (21%) in optB88-vdW and 0.27 (30%) in RPBE. These are too few for a pass.", "A lower arrangement may exist. A fragment that is no step's reactant has seldom had such a start.", "Of 161 random states and tops on covered faces, a search twice as long from another seed found one lower by over 0.1 eV for 29 (18%), by 1.12 eV at most, and only a higher one for 25. It found one for 1 of the 2 that had none.", "In 14 random cases with no spin in the narrower cells, VASP's r²SCAN+rVV10 gave the saddles' heights over their two ends within 0.008 eV of this program's on average (1.0% of their mean size), and 0.04 eV at worst."], "search": "The learned potential PET-MAD relaxed 112 starts, and then 64 changes to the lowest. Another learned potential relaxed the lowest again, with more starts. DFT relaxed 5 of the proposed structures.", "reaction": "2 HI(g) + SiH4(g) → SiHI2* + 2.5 H2(g)", "its_energy_eV": {"covered": {"rev-vdW-DF2": -2.24, "r²SCAN+rVV10": -2.23, "optB88-vdW": -2.44, "RPBE": -1.35, "range": "1.09 eV, 53% of their mean size (0.21 eV without RPBE)", "signs": "agree"}, "clean": {"rev-vdW-DF2": -3.5, "r²SCAN+rVV10": -3.64, "optB88-vdW": -3.44, "RPBE": -2.15}}, "rise_from_the_clean_face_eV": {"rev-vdW-DF2": 1.26, "r²SCAN+rVV10": 1.41, "optB88-vdW": 1.0, "RPBE": 0.81, "range": "0.60 eV, 54% of their mean size (0.41 eV without RPBE)", "signs": "agree"}, "in_rev-vdW-DF2": {"bonded": "Si to 1 Si", "bonded_on_the_clean_face": "I to 1 Ru (×2); Si to 1 Ru", "bonds_to_the_slab_Å": {"Si2–Si(l)": [2.34]}, "own_bonds_Å": {"I1–Si2": 2.49, "Si2–H3": 1.5, "Si2–I4": 2.49}, "bader_charge_e": -0.25, "bader_charges_e": {"I1": -0.48, "Si2": 1.33, "H3": -0.62, "I4": -0.48}, "work_function_eV": {"the_layer_alone": 4.31, "with_it": 4.76}, "wavenumbers_cm-1": "8 14 21 47 52 90 254 333 347 630 665 2114", "structure_Å": "I1 0.00 0.00 5.79; Si2 1.71 -1.64 5.03; H3 3.00 -1.21 5.66; I4 1.20 -3.90 5.94; Si(l) 1.62 -1.88 2.70"}, "run_times": ["a search for a fragment's layers with the learned potential PET-MAD (84 atoms): 1,604 s on 16 vCPUs (AMD EPYC).", "anneals by molecular dynamics, and relaxations with a learned potential, and not DFT (78 atoms): 102 s on one shared H100.", "relaxations with a learned potential, and not DFT, 2 runs (78 to 82 atoms): 2 to 22 s each on one shared H100.", "rev-vdW-DF2 relaxation of a slab in our DFT code, 10 runs (78 to 82 atoms): 43 to 232 s each on 16 vCPUs (AMD EPYC, Intel Xeon).", "rev-vdW-DF2 single point on a slab in our DFT code, with a search for lower electronic states, 4 runs (78 to 82 atoms): 32 to 235 s each on 16 vCPUs (AMD EPYC, Intel Xeon).", "a search for a fragment's poses with the learned potential PET-MAD (82 atoms): 384 s on 16 vCPUs (AMD EPYC).", "r²SCAN+rVV10 single point on a slab in our DFT code, with a search for lower electronic states, 2 runs (78 to 82 atoms): 114 to 156 s each on 16 vCPUs (AMD EPYC, Intel Xeon).", "optB88-vdW single point on a slab in our DFT code, with a search for lower electronic states, 2 runs (78 to 82 atoms): 37 to 64 s each on 16 vCPUs (AMD EPYC, Intel Xeon).", "RPBE single point on a slab in our DFT code, with a search for lower electronic states, 2 runs (78 to 82 atoms): 26 to 30 s each on 16 vCPUs (AMD EPYC).", "rev-vdW-DF2 force constants of an adsorbate by finite differences in our DFT code (82 atoms): 344 s on 16 vCPUs (Intel Xeon)."]}